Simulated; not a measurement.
{"formula": "Sc2Fe2Ge2C", "space_group": "C2/m", "property": "plasma frequency and Fermi velocity", "method": {"name": "r²SCAN", "program": "The DFT code and BoltzTraP2 26.3.1", "known_error": "In our tests on 28 metals, its plasma frequencies missed the measured ones by 13% in the median and were mostly too high, most of all in the magnets Fe and FeSn, at 1.7 and 2.6 times the measured."}, "notes": ["BoltzTraP2 interpolated the bands from 307 irreducible k-points. The sums over the Fermi surface are at 300 K, without spin–orbit coupling. The plasma frequency is Drude's, unscreened. All electrons are taken to have one mean free path λ, which isn't calculated. Correlations that make electrons heavier are left out.", "These are the figures of the magnetic order that is given, and can change much with that order.", "The remaining notes are on the crystal's structure and ground state.", "r²SCAN can give a metal moments that are too large, or that the real one lacks, and can choose the wrong order."], "structure": {"cell": {"a": 10.391, "b": 3.583, "c": 6.722, "beta": 124.36}, "sites": [["Sc", "4i", 0.4391, 0, 0.7249], ["Fe", "4i", 0.2003, 0, 0.0764], ["Ge", "4i", 0.1442, 0, 0.6589], ["C", "2a", 0, 0, 0]], "relaxed_in": "r²SCAN", "starting_structure": "a calculated one, made by putting other elements into a structure from the Materials Project or the Crystallography Open Database and relaxing it with the learned potential PET-OMat"}, "values": {"plasma_frequency_eV": 2.52, "rms_fermi_velocity_1e5_m_per_s": 3.2, "resistivity_times_mean_free_path_1e-16_ohm_m2": 26.2, "lowest_plasma_frequency_eV": 1.86, "highest_plasma_frequency_eV": 3.05, "resistivity_times_mean_free_path_along_best_axis_1e-16_ohm_m2": 18.3, "resistivity_times_mean_free_path_along_worst_axis_1e-16_ohm_m2": 43.3}, "ground_state": {"method": "r²SCAN", "program": "dft", "energy_above_hull_meV_per_atom": 0, "magnetic_order": "antiferromagnetic"}, "notes_on_the_results": {"notes": ["The plasma frequency is 3.05 eV along b, 2.50 at 8° from the normal to the ab plane and 1.86 at 8° from a, with a root mean square of 2.52. On their own k-mesh, these sums have 0.35 states per eV and atom at the Fermi level.", "The resistivity times λ is 18.3 × 10⁻¹⁶ Ω m² along b, 27.0 at 3° from the normal to the ab plane and 43.3 at 3° from a, with a harmonic mean of 26.2."]}, "run_times": {"this_property": ["r²SCAN single point with band energies, 3 runs (14 atoms, 540 k-points, spin-polarised): from 45 s (bands at 124 k-points) to 63 s (bands at 307 k-points) on 16 vCPUs (AMD EPYC), summing to 2.7 min.", "BoltzTraP2, band interpolation and Boltzmann transport, 2 runs (14 atoms, 14 bands): 3 s (124 irreducible k-points) and 3 s (307 irreducible k-points) on 4 vCPUs (AMD EPYC).", "Together these used 44 vCPU-minutes."]}}